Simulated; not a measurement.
{"formula": "AgBi2SbS5", "space_group": "Cmc2_1", "property": "refractive index and optical absorption", "method": {"name": "r²SCAN+rVV10 by independent particles, moved to HSE06's gap, without excitons, local fields, phonons or spin–orbit coupling", "program": "dft", "known_error": "In our tests on 54 crystals with direct gaps over 1.2 eV, it missed the refractive index measured below the gap by 3% on average, while Abbe numbers were about a quarter too high, and absorption near the edge was often only half the measured."}, "notes": ["If p, d or f levels of Bi and Sb form a band edge, spin–orbit coupling mixes them, which can brighten a weak or forbidden transition, though not one that parity forbids, and can shrink the spread between polarisations.", "The onsets share the error of HSE06's gap. In our tests on 56 compounds of Tl, Pb or Bi, HSE06 without spin–orbit coupling missed the measured gap by 0.5 eV on average, and was usually too wide.", "Coordinates of k are in the reciprocal axes of the conventional cell.", "The remaining notes are on the crystal's structure and ground state.", "The ground state's two gaps alone don't show whether spin–orbit coupling has inverted the bands.", "r²SCAN+rVV10 puts Cu's and Ag's filled d levels too high, so such a compound's gap is typically 0.6 to 1.1 eV too narrow, and can close.", "With spin–orbit coupling a gap in r²SCAN+rVV10 is usually too narrow, unless the bands are inverted, so it needn't be nearer the real one than the gap without."], "caution": "Some of these results are doubtful; see the notes after them.", "values": {"refractive_index_at_long_wavelengths": 3.42, "electronic_permittivity": 11.7, "refractive_index_at_589_nm": 4.2, "refractive_index_at_589_nm_by_polarisation": {"along a": 4.66, "along b": 4.08, "along c": 3.82}, "birefringence_at_long_wavelengths": 0.325, "birefringence_at_589_nm": 0.84, "abbe_number": null, "onset_of_direct_absorption_at_1_per_μm_eV": 1.17, "onset_above_band_gap_eV": 0.11, "onset_of_direct_absorption_at_10_per_μm_eV": 2.2, "direct_absorption_at_589_nm_per_μm": 8.3, "efficiency_of_an_ideal_solar_cell_0.5_μm_thick_by_direct_absorption_percent": 28.3}, "structure": {"cell": {"a": 3.932, "b": 16.979, "c": 13.189}, "sites": [["Ag", "4a", 0, 0.0642, 0], ["Bi", "4a", 0, 0.3752, 0.1962], ["Bi", "4a", 0, 0.4153, 0.7916], ["Sb", "4a", 0, 0.2661, 0.4439], ["S", "4a", 0, 0.0107, 0.1734], ["S", "4a", 0, 0.1205, 0.4424], ["S", "4a", 0, 0.2171, 0.7664], ["S", "4a", 0, 0.2208, 0.0675], ["S", "4a", 0, 0.4478, 0.3785]], "relaxed_in": "r²SCAN+rVV10", "starting_structure": "a calculated one from the Alexandria database"}, "ground_state": {"method": "r²SCAN+rVV10", "program": "dft", "energy_above_hull_meV_per_atom": 51, "magnetic_order": "none"}, "notes_on_the_results": {"notes": ["Every transition is moved up by 0.30 eV, which makes the least direct gap 1.08 eV, as in HSE06. That is also its band gap, to within 0.02 eV.", "The transition across r²SCAN+rVV10's least direct gap, at the zone-boundary point k = (0, 1, 0), is weak: its Kane energy 2|p|²/m is 0.85 eV, as a mean over polarisations (0.00 along a, 0.00 along b and 2.5 along c). The first transition at that point whose mean Kane energy is 1 eV or more lies 1.40 eV higher.", "Some polarisation reaches 1 per μm at 1.08 eV, and at 1.65 eV all of them do, a spread of 0.57 eV. By axis, it is first reached at 1.32 eV along a, 1.65 eV along b and 1.08 eV along c.", "Up to 8 eV, the mean ε₂, smoothed by 0.1 eV, has a peak of 19 at 3.4 eV.", "Light of 589 nm lies above the direct gap, so the index there is the real part of a complex one, which we haven't tested and which can change fast with the wavelength. The mean index rises by 0.2958 from 656 to 486 nm, for an Abbe number of 10.8, which doesn't count, since the crystal absorbs at or near those wavelengths.", "Sunlight (AM1.5G) offers 45.2 mA/cm² above the band gap of 1.06 eV, of which a film 500 nm thick on a mirror, with no reflection at its front, absorbs 40.1. With only the radiative loss of a perfect absorber with that gap, a film's efficiency would be 28.3%.", "Spin–orbit coupling, which is left out, narrows the least direct gap by 0.21 eV, and may move the onsets by as much. The absorption at 589 nm could then be much stronger.", "Spin–orbit coupling may invert these bands, which would make this spectrum's edge false."]}, "run_times": {"this_property": ["HSE06 single point with band energies (18 atoms, 40 k-points, bands at 3 k-points): 51 s on 32 vCPUs (AMD EPYC).", "HSE06 single point (18 atoms, 40 k-points): 29 s on 32 vCPUs (AMD EPYC).", "r²SCAN+rVV10 single point with independent-particle optics (18 atoms, 96 k-points, 175 bands, k·p interpolation between the k-points): 51 s on 16 vCPUs (AMD EPYC).", "r²SCAN+rVV10 single point with independent-particle optics (18 atoms, 96 k-points, 1 k-point for the optics, 27 empty bands): 39 s on 16 vCPUs (AMD EPYC).", "Together these used 67 vCPU-minutes."]}}